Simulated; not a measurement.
{"formula": "ZnF2", "space_group": "Pbcn", "property": "surface energy and band edges", "of": {"face": "(0 0 1)", "termination": "F, with Zn at 0.87 Å beneath it as cut"}, "method": {"name": "r²SCAN on a slab, with HSE06 for the band edges that are marked so", "program": "dft", "known_error": "In our tests on ten faces, ionisation energies were on average 0.4 eV off in HSE06 and 0.8 in r²SCAN, and up to 1.1 and 1.7 too low (MgO), and seven faces' affinities 0.3 and 0.4 eV off on average, and up to 0.9 and 1.2; the surface energy is untested."}, "notes": ["The band edges are the crystal's own, and leave out the face's states in the gap.", "The cut breaks 15.1 Zn–F (2.03 Å) bonds per nm², for the two new faces together.", "The slab is bare and stoichiometric. A learned potential (PET-OMat) chose its cut and starting positions, from which r²SCAN relaxed it, with its middle held. A reconstruction may have been missed.", "The remaining notes are on the crystal's structure and ground state.", "The gap of a halide in r²SCAN is typically 25 to 35% too narrow, by our tests."], "values": {"surface_energy_J_per_m2": 0.7, "ionisation_energy_eV": 8.85, "electron_affinity_eV": 4.43, "ionisation_energy_hse06_eV": 10.21, "electron_affinity_hse06_eV": 3.94, "gap_at_face_eV": 3.9, "filled_surface_states_above_valence_top_eV": 0.52, "tensile_surface_stress_averaged_over_directions_N_per_m": 1.1, "outer_atoms_move_out_from_slab_middle_A": {"F": -0.06}}, "structure": {"cell": {"a": 4.675, "b": 5.659, "c": 5.138}, "sites": [["Zn", "4c", 0, 0.162, 0.25], ["F", "8d", 0.2315, 0.1121, 0.5804]], "relaxed_in": "r²SCAN", "starting_structure": "a calculated one from the Materials Project", "slab": {"atoms": 36, "thickness_A": 15.4, "surface_cell": {"a": 4.67, "b": 5.66, "gamma": 90.0}}}, "ground_state": {"method": "r²SCAN", "program": "dft", "energy_above_hull_meV_per_atom": 0, "magnetic_order": "none"}, "run_times": {"this_property": ["The learned potential PET-OMat, first guess at the structure, which DFT may not use (12 atoms): 10 s on 4 vCPUs (Intel Xeon).", "The learned potential PET-OMat, screening and relaxations of candidate slabs, 3 runs (at most 128 atoms): from 45 s (1 face) to 4.2 min (14 faces) on 16 vCPUs, summing to 5.8 min.", "r²SCAN relaxation in a fixed cell (24 atoms, 16 k-points, cell with vacuum, 4 steps): 16 s on 4 vCPUs (AMD EPYC 9R45).", "r²SCAN single point, 2 runs: 5 s (12 atoms, 100 k-points) and 14 s (24 atoms, 20 k-points, cell with vacuum) on 4 vCPUs (AMD EPYC 9R45).", "r²SCAN relaxation in a fixed cell, 7 runs (cell with vacuum): from 7 s (24 atoms, 12 k-points, 3 steps) to 27 s (60 atoms, 12 k-points, 5 steps) on 16 vCPUs (AMD EPYC), summing to 1.9 min.", "r²SCAN single point, 6 runs (cell with vacuum): from 10 s (36 atoms, 20 k-points) to 19 s (60 atoms, 15 k-points) on 16 vCPUs (AMD EPYC), summing to 79 s.", "r²SCAN single point, 7 runs: from 7 s (12 atoms, 100 k-points) to 21 s (36 atoms, 6 k-points, cell with vacuum) on 4 vCPUs (AMD EPYC), summing to 96 s.", "r²SCAN single point with band energies, 4 runs (cell with vacuum): from 21 s (36 atoms, 20 k-points, bands at 28 k-points) to 44 s (60 atoms, 15 k-points, bands at 29 k-points) on 16 vCPUs (AMD EPYC), summing to 2.1 min.", "r²SCAN single point with band energies, 2 runs (12 atoms, bands at 1 k-point): 5 s (54 k-points) and 6 s (36 k-points) on 4 vCPUs (AMD EPYC).", "HSE06 single point with band energies (12 atoms, 36 k-points, bands at 3 k-points): 10 s on 16 vCPUs (AMD EPYC).", "HSE06 single point, 4 runs (cell with vacuum): from 15 s (24 atoms, 9 k-points) to 34 s (36 atoms, 6 k-points) on 16 vCPUs (AMD EPYC), summing to 1.7 min.", "Together these used 3.6 vCPU-hours.", "These runs were for 4 cuts of its faces together."]}}